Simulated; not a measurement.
{"formula": "Ho", "space_group": "R-3m", "property": "optical response and colour of a metal", "method": {"name": "r²SCAN", "program": "our DFT code", "known_error": "In our tests on 21 metals, its reflectance near 633 nm missed the measured one by 4 percentage points in the median, but by 19 to 28 in copper, TiN and AuAl₂, and in an earlier test by 38 in VN."}, "notes": ["The spectrum is that of independent particles, without local fields or spin–orbit coupling. The free electrons' damping isn't calculated, but taken as 0.1 eV. The transitions between bands are smeared by 0.1 eV, and their lifetimes, which would smooth peaks and dips, are left out.", "A reflectance is a flat surface's at normal incidence, and the colour is that of its mirror reflection in daylight. They and ε are means over polarisations. The film is free-standing and has that mean ε, and the sunlight is AM1.5G. The sphere is far smaller than the wavelength, and a value for a range is a mean over photon energy. The dip is the lowest clear local minimum from 390 to 750 nm, and its place is only rough.", "These are the figures of the magnetic order that is given, and can change much with that order. The plasma energy and colour can be far off if the moments are false. The 4f electrons of Ho are held in the core, so every transition from or to them is missing.", "The lowest plasmon is taken as the first energy at which ε₁ rises through zero with an ε₂ under 2, or under 5 if that zero is sharp. The strongest peak of energy loss can lie far higher. Over 8 eV ε₁ often grazes zero, so the plasmon can be many eV wide, and another zero could have counted. Its energy hasn't been tested against measurement.", "The remaining notes are on the crystal's structure and ground state.", "Ho is calculated as trivalent, with its 4f electrons held in the core, so their moment and levels are left out. Its PAW file is pslibrary's, regenerated with an added f projector that was set by agreement with VASP.", "r²SCAN can give a metal moments that are too large, or that the real one lacks, and can choose the wrong order."], "values": {"unscreened_plasma_energy_of_free_electrons_eV": 2.98, "least_unscreened_plasma_energy_over_polarisations_eV": 1.72, "polarisation_of_plasmon_and_onset": "across c", "lowest_plasmon_eV": 12.26, "interband_onset_eV": null, "reflectance_percent": {"450 nm": 54, "550 nm": 53, "633 nm": 56, "650 nm": 56}, "permittivity_at_633_nm": {"ε1": -2.1, "ε2": 20}, "dip_in_reflectance": {"wavelength_nm": 540, "reflectance_percent": 53}, "interband_ε2": {"0.5 eV": 49, "0.75 eV": 33, "1 eV": 28, "1.25 eV": 25, "1.5 eV": 25, "2 eV": 19, "3 eV": 12, "5 eV": 3.7}, "plasmonic_quality_−ε1/ε2_at_633_nm": 0.1, "colour_CIELAB": {"L*": 78, "a*": 2, "b*": 0, "C*": 2}, "sunlight_absorbed_by_an_opaque_piece_percent": 44, "daylight_through_a_10_nm_film_percent": 25, "width_of_hyperbolic_range_eV": 0.06, "absorption_of_a_small_sphere_in_water_um2_per_um3": {"400 to 700 nm": 17, "700 to 1350 nm": 5.1}, "mean_interband_ε2_from_800_to_2500_nm": 31}, "structure": {"cell": {"a": 3.566, "c": 25.643}, "sites": [["Ho", "3a", 0, 0, 0], ["Ho", "6c", 0, 0, 0.2223]], "relaxed_in": "r²SCAN", "starting_structure": "a calculated one from the Materials Project"}, "ground_state": {"method": "r²SCAN", "program": "our DFT code", "energy_above_hull_meV_per_atom": 0, "magnetic_order_without_4f_moments": "antiferromagnetic"}, "notes_on_the_results": {"notes": ["The free electrons' plasma energy is 2.98 eV (3.4 across c and 1.7 along c). The plasmon is given for light polarised across c, where the crystal conducts best. That polarisation's ε₁ first rises through zero at 0.66 eV, but with an ε₂ of 22 that is too damped to count as a plasmon. The lowest zero that is sharp, or has little loss, is the plasmon at 12.26 eV. By axis, the lowest plasmons are: none under 8 eV (a zero at 0.66 eV is too damped) across c and 7.39 eV (a zero at 0.15 eV is too damped) along c.", "Up to 8 eV, the mean ε₂ of the transitions between bands has a local peak of 48 at 0.6 eV. For light polarised across c, the ε₂ of the transitions between bands is already over 1 at 0.3 eV, the lowest energy that is looked at, so no onset is given. A clear window, in which it stays under 1 just above the plasmon, is looked for only where the plasmon lies under 5 eV.", "At 633 nm, depending on the polarisation, it reflects 56% across c and 54% along c, a contrast of 3 points by the unrounded values.", "The absorption of a small sphere of it in water has no strong, clear peak between 0.5 and 5 eV, but rises to 123 μm² per μm³ by 5 eV. The sphere's plasmon needs ε₁ near −3.5 and a small ε₂.", "From 0.3 eV, the lowest energy that is looked at, to 0.36 eV the crystal is hyperbolic: ε₁ is negative for one polarisation and positive for another, and in both larger in size than ε₂. The loss matters least at 0.30 eV, where ε is −74 + 49i across c and 87 + 42i along c. Its upper end is set by the negative ε₁, and just beyond it ε is −38 + 38i across c."]}, "run_times": {"this_property": ["Our DFT code, r²SCAN single point with independent-particle optics (3 atoms, 2,700 k-points, 41 empty bands, spin-polarised): 12 min on 4 vCPUs (AMD EPYC)."]}}